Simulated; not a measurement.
{"subject": "GaSb with Te on 6.25% of the Sb sites (1.1×10²¹ cm⁻³)", "series": ["Dopants on 6.25% of the Sb sites of GaSb (1.1×10²¹ cm⁻³)", "Te on Sb in GaSb"], "host": {"name": "GaSb", "space_group": "F-43m", "conventional_vectors_ang": {"a": [0.0, 0.0, -6.105], "b": [0.0, 6.105, 0.0], "c": [6.105, 0.0, 0.0]}, "about": "Its lattice was relaxed beforehand in our DFT code, with r²SCAN+rVV10.", "conduction_edge_at": "Γ", "valence_edge_at": "Γ"}, "cell": {"about": "One neutral dopant in a periodic cell with the undoped lattice, so the dopants form an ordered array, all of them substitutional, with no pairs, clusters or compensating defects. It doesn't show whether so much can be dissolved, or how much of it would be active in a real sample. In particular, one neutral dopant can't form a negative DX centre by taking another's electron.", "formula": "Ga16Sb15Te", "nearest_dopants_apart_ang": 10.6, "vectors_ang": [[-6.105, 6.105, 6.105], [6.105, -6.105, 6.105], [6.105, 6.105, -6.105]]}, "structure": {"method": "r²SCAN in VASP 6.6.1 (our patched build), on a k-mesh of 3×3×3, through Γ, with our own optimiser. PBEsol first relaxed 6 starts with no symmetry in a cell of 64 atoms: the dopant on its site, with its neighbours moved out or in, with a bond broken in either of two ways, and shaken. r²SCAN then relaxed the lowest few there, each with the symmetry that it nearly had, and the best once more with no symmetry and a bond stretched. The lowest, and up to three others that might be lower at this concentration, were then relaxed in this cell. A form with less symmetry is taken only if it's lower by about 0.03 eV. In r²SCAN, a dopant whose valence differs from the replaced atom's began with a moment, and unless one is given lost it, or was lower without it. A hybrid's own relaxation, which wasn't run, might trap a carrier that this leaves free.", "site": "Sb site, beside 4 Ga", "point_group": "-43m", "keeps_the_site's_symmetry": true, "dopant's_move_ang": 0.0, "bonds_ang": ["Ga 2.733", "Ga 2.733", "Ga 2.733", "Ga 2.733"], "the_replaced_atom's_bonds_ang": ["Ga 2.643", "Ga 2.643", "Ga 2.643", "Ga 2.643"], "atoms_near_the_dopant_ang": ["Te 0.000 0.000 0.000", "Ga -1.578 1.578 1.578", "Ga -1.578 -1.578 -1.578", "Ga 1.578 1.578 -1.578", "Ga 1.578 -1.578 1.578"]}, "lattice_strain": {"method": "r²SCAN in VASP 6.6.1 (our patched build): the doped cell's stress, less the undoped cell's and corrected for the plane waves' cutoff and the forces left on its atoms, over the host's stiffness. This is the strain that would free the cell, to first order, averaged over the dopant's orientations. It includes the free carriers' own effect. The bands below are at the undoped lattice, and the gap's further change is the undoped host's under this strain, in r²SCAN.", "known_error": "Against measured lattices, for 17 dopants in Si, Ge, diamond, GaAs, GaSb and two oxides, the median error in the strain over the dopants' density was 0.25 Å³, or 9%, with every sign right, which passed our check. In those oxides, Nb's in SrTiO₃ was 1% too large, and Sn's in In₂O₃ 37% too small. It has no layered host. ", "mean_linear_strain_percent": 0.408, "linear_strain_over_the_dopants'_density_ang3": 3.71, "gap's_further_change_eV": -0.093}, "bands": {"method": "Each method is a self-consistent run in VASP 6.6.1 (our patched build) on the structure above, with a Gaussian smearing of 0.08 eV and no spin–orbit coupling. Our own script unfolds its orbitals by projecting them on the host's Bloch states. A doped cell's band edge is where most of the weight of the host's edge state has gone, so the dopant's own states may lie in the gap beyond it. Where the dopant splits degenerate states, an edge or valley is the mean of those that fold onto one k-point of the cell. Changes are from the same cell with no dopant, and an edge's own shift is against the mean potential at the cores of the host's atoms beyond the dopant's neighbours. A share on an atom is that of the weight within all the atoms' spheres. Carriers count as free where over half of their orbital (or 35%, if that gives a whole number of them) lies on the host's few states nearest the edge, or nearly all on its nearest dozen, and the edge itself holds some. Two filled orbitals that share one such state evenly count as one. The plane waves reach 430 eV, with the PAW files Ga_d_GW, Sb_GW and Te_GW. The undoped host's Fermi surface for that many carriers comes from fine k-meshes of its primitive cell, in the same method, at 0 K, and gives the rigid bands' values. The unfolded band's shift and slope at 4 pairs of k-points then give the values with the dopant, and those with the same carriers in a uniform background in its place. Those points lie away from the array's Bragg planes, on HSE06's surface for the nearest of 0.5, 1, 2 or 3 carriers in the cell. An ordered array also slows an orbital just by mixing in the host's states that it folds nearby, as a random alloy wouldn't. So the slope is divided by that which the same mixture of up to 14 of the nearest would have in the rigid bands. The Fermi level and the edges keep the array's repulsion between those states, except among nearly level ones, whose mean is taken. The optical mass is ne²/ε₀ωp², with ωp unscreened, so a measured plasma edge lies lower by about √ε∞. It has no enhancement by phonons. None of these functionals has the carriers' dynamical screening, which narrows a real doped crystal's gap, and only the hybrid has part of their exchange. The absorption edge is the lowest vertical transition that the carriers don't block, whether or not it's allowed, with no excitons or band tails. The band that holds no carriers is taken to shift as its edge does. The array folds host states near the conduction edge onto each other, and the dopant's self-consistent potential mixes them. The scattering potential is the root-mean-square matrix element between those that first become nearly level, about 0.17 eV from the edge and 1.03 Å⁻¹ apart, times the cell's volume. Where a second band is nearly level at the same wavevector, the mean includes the element with it too, which may be zero by symmetry. In the Born approximation the rate of scattering between them goes as its square. It isn't a mobility, and says nothing of scattering between other states. It's left out where the dopant mixes them strongly with further levels.", "known_error": "The masses missed our check against measured plasma energies: for 10 pairs of host and dopant, HSE06's median error was 32%, and the meta-GGAs' 19 to 34%. In HSE06, Mo in In₂O₃ got no mass, and counts as a miss. P in Ge was within 1%, Sn in In₂O₃ about 10% too light, C in GaAs 45% too heavy, and Nb in SrTiO₃ 65% too light. Two labs' masses for Al in ZnO themselves differ by a factor of 1.8. The rise of the absorption edge, or of the Fermi level over the valence edge, missed our check: for 10 donors in oxides and GaN, HSE06's was always above the measured one, by a median of 0.24 eV, or 82%, and the meta-GGAs' by 0.23 to 0.29 eV. It had the right order in 39 of the 41 pairs of one lab's samples that differ by over 0.05 eV. The gap's narrowing by carriers missed our check: for Si in β-Ga₂O₃ and Zn in GaAs, HSE06 gave only about 12% of that inferred from measurements, and the meta-GGAs about 5%. In our tests on F in ZnO and Al in Si, a cutoff of 620 eV with finer grids moved the meta-GGAs' change of gap, Fermi level and mass by at most 1%. For Al in 54 atoms of Si, a finer k-mesh moved HSE06's by 3%, 1% and under 1%. The array's shape matters. For 147 dopants in two shapes of cell, scaled to one concentration, r²SCAN's change of gap differed by a median of 0.012 eV (28% of it), and for one in ten by over 0.04 eV, or more than its own size. Between two shapes of cell, for 120 donors and acceptors in r²SCAN, the dopant's effect on the Fermi level differed by a median of 0.006 eV (2% of its depth), and for one in ten by over 0.04 eV (9%). Its effect on the mass differed by under 4% of the mass for nine in ten. ", "HSE06, a screened hybrid": {"k_mesh": "2×2×2, shifted off Γ", "spin": "It was run without spin.", "outcome": "Each dopant gives 1 free electron to the host's conduction band, or 1.1×10²¹ cm⁻³.", "undoped_gap_eV": 0.838, "gap_change_eV": -0.046, "conduction_edge": {"shift_eV": -0.157, "weight_kept_percent": 97, "on_the_dopant_percent": 3.3}, "valence_edge": {"shift_eV": -0.111, "weight_kept_percent": 98, "on_the_dopant_percent": 3.4}, "next_valleys": [{"band": "conduction", "at": "L", "from_the_edge_when_undoped_eV": 0.178, "change_eV": 0.054}, {"band": "conduction", "at": "0.81 of the way from Γ to X", "from_the_edge_when_undoped_eV": 0.527, "change_eV": 0.064}], "free_electrons": {"with_the_dopant": {"fermi_level_above_the_conduction_edge_eV": 0.669, "fermi_level_above_the_valence_edge_eV": 1.461, "absorption_edge's_rise_eV": 0.656, "optical_mass_in_electron_masses": 0.204, "unscreened_plasma_energy_eV": 2.72}, "undoped_in_a_uniform_background": {"gap_change_eV": -0.01, "fermi_level_above_the_conduction_edge_eV": 0.612, "absorption_edge's_rise_eV": 0.635, "optical_mass_in_electron_masses": 0.199, "unscreened_plasma_energy_eV": 2.76}, "undoped_with_rigid_bands": {"fermi_level_above_the_conduction_edge_eV": 0.633, "absorption_edge's_rise_eV": 0.666, "optical_mass_in_electron_masses": 0.201, "unscreened_plasma_energy_eV": 2.74, "states_at_the_fermi_level_per_eV_cm3": 6.3e+21}}, "band_at_the_fermi_surface": {"slope_over_the_undoped_band's": 0.98, "at_each_pair_of_k_points": [0.99, 0.98, 0.98, 0.98], "with_only_the_seven_nearest_put_down_to_the_array": 0.97, "with_the_array's_own_slowing": 0.93, "weight_kept_percent": 93, "on_the_dopant_percent": 5.4, "mostly_in_its_shell": "p", "on_the_replaced_atom_when_undoped_percent": 3.3}, "scattering_potential_for_electrons_eV_ang3": 42.0}, "r²SCAN, a meta-GGA": {"k_mesh": "6×6×6, shifted off Γ", "spin": "It was run without spin.", "outcome": "Each dopant gives 1 free electron to the host's conduction band, or 1.1×10²¹ cm⁻³.", "gap_change_eV": -0.021, "conduction_edge": {"shift_eV": -0.147, "weight_kept_percent": 97, "on_the_dopant_percent": 3.1}, "valence_edge": {"shift_eV": -0.126, "weight_kept_percent": 98, "on_the_dopant_percent": 3.5}, "next_valleys": [{"band": "conduction", "at": "L", "from_the_edge_when_undoped_eV": 0.195, "change_eV": 0.041}, {"band": "conduction", "at": "0.81 of the way from Γ to X", "from_the_edge_when_undoped_eV": 0.559, "change_eV": 0.05}], "free_electrons": {"with_the_dopant": {"fermi_level_above_the_conduction_edge_eV": 0.684, "fermi_level_above_the_valence_edge_eV": 1.167, "absorption_edge's_rise_eV": 0.695, "optical_mass_in_electron_masses": 0.207, "unscreened_plasma_energy_eV": 2.7}, "undoped_in_a_uniform_background": {"gap_change_eV": 0.0, "fermi_level_above_the_conduction_edge_eV": 0.645, "absorption_edge's_rise_eV": 0.677, "optical_mass_in_electron_masses": 0.202, "unscreened_plasma_energy_eV": 2.74}, "undoped_with_rigid_bands": {"fermi_level_above_the_conduction_edge_eV": 0.659, "absorption_edge's_rise_eV": 0.691, "optical_mass_in_electron_masses": 0.203, "unscreened_plasma_energy_eV": 2.73, "states_at_the_fermi_level_per_eV_cm3": 6.5e+21}, "rigid_bands'_change_with_spin_orbit_coupling": {"fermi_level's_depth_eV": -0.006, "optical_mass_percent": 2}}, "band_at_the_fermi_surface": {"slope_over_the_undoped_band's": 0.98, "at_each_pair_of_k_points": [0.98, 0.98, 0.98, 0.98], "with_only_the_seven_nearest_put_down_to_the_array": 0.97, "with_the_array's_own_slowing": 0.93, "weight_kept_percent": 93, "on_the_dopant_percent": 5.5, "mostly_in_its_shell": "p", "on_the_replaced_atom_when_undoped_percent": 3.3}, "scattering_potential_for_electrons_eV_ang3": 40.0}, "TASK, a meta-GGA made for band gaps": {"k_mesh": "6×6×6, shifted off Γ", "spin": "It was run without spin.", "outcome": "Each dopant gives 1 free electron to the host's conduction band, or 1.1×10²¹ cm⁻³.", "gap_change_eV": -0.027, "conduction_edge": {"shift_eV": -0.163, "weight_kept_percent": 98, "on_the_dopant_percent": 3.0}, "valence_edge": {"shift_eV": -0.136, "weight_kept_percent": 98, "on_the_dopant_percent": 3.4}, "next_valleys": [{"band": "conduction", "at": "L", "from_the_edge_when_undoped_eV": 0.225, "change_eV": 0.039}, {"band": "conduction", "at": "0.81 of the way from Γ to X", "from_the_edge_when_undoped_eV": 0.683, "change_eV": 0.038}], "free_electrons": {"with_the_dopant": {"fermi_level_above_the_conduction_edge_eV": 0.717, "fermi_level_above_the_valence_edge_eV": 1.579, "absorption_edge's_rise_eV": 0.741, "optical_mass_in_electron_masses": 0.207, "unscreened_plasma_energy_eV": 2.71}, "undoped_in_a_uniform_background": {"gap_change_eV": -0.012, "fermi_level_above_the_conduction_edge_eV": 0.682, "absorption_edge's_rise_eV": 0.721, "optical_mass_in_electron_masses": 0.201, "unscreened_plasma_energy_eV": 2.75}, "undoped_with_rigid_bands": {"fermi_level_above_the_conduction_edge_eV": 0.7, "absorption_edge's_rise_eV": 0.751, "optical_mass_in_electron_masses": 0.202, "unscreened_plasma_energy_eV": 2.74, "states_at_the_fermi_level_per_eV_cm3": 5.5e+21}}, "band_at_the_fermi_surface": {"slope_over_the_undoped_band's": 0.98, "at_each_pair_of_k_points": [0.99, 0.98, 0.98, 0.98], "with_only_the_seven_nearest_put_down_to_the_array": 0.97, "with_the_array's_own_slowing": 0.92, "weight_kept_percent": 91, "on_the_dopant_percent": 5.9, "mostly_in_its_shell": "p", "on_the_replaced_atom_when_undoped_percent": 3.3}, "scattering_potential_for_electrons_eV_ang3": 41.0}, "LAK, a meta-GGA made for gaps and bonding": {"k_mesh": "6×6×6, shifted off Γ", "spin": "It was run without spin.", "outcome": "Each dopant gives 1 free electron to the host's conduction band, or 1.1×10²¹ cm⁻³.", "gap_change_eV": -0.037, "conduction_edge": {"shift_eV": -0.16, "weight_kept_percent": 97, "on_the_dopant_percent": 3.4}, "valence_edge": {"shift_eV": -0.124, "weight_kept_percent": 98, "on_the_dopant_percent": 3.3}, "next_valleys": [{"band": "conduction", "at": "L", "from_the_edge_when_undoped_eV": 0.132, "change_eV": 0.048}, {"band": "conduction", "at": "0.81 of the way from Γ to X", "from_the_edge_when_undoped_eV": 0.467, "change_eV": 0.061}], "free_electrons": {"with_the_dopant": {"fermi_level_above_the_conduction_edge_eV": 0.604, "fermi_level_above_the_valence_edge_eV": 1.321, "absorption_edge's_rise_eV": 0.598, "optical_mass_in_electron_masses": 0.215, "unscreened_plasma_energy_eV": 2.66}, "undoped_in_a_uniform_background": {"gap_change_eV": -0.008, "fermi_level_above_the_conduction_edge_eV": 0.566, "absorption_edge's_rise_eV": 0.588, "optical_mass_in_electron_masses": 0.209, "unscreened_plasma_energy_eV": 2.69}, "undoped_with_rigid_bands": {"fermi_level_above_the_conduction_edge_eV": 0.571, "absorption_edge's_rise_eV": 0.602, "optical_mass_in_electron_masses": 0.21, "unscreened_plasma_energy_eV": 2.69, "states_at_the_fermi_level_per_eV_cm3": 6.7e+21}}, "band_at_the_fermi_surface": {"slope_over_the_undoped_band's": 0.98, "at_each_pair_of_k_points": [0.98, 0.98, 0.98, 0.98], "with_only_the_seven_nearest_put_down_to_the_array": 0.97, "with_the_array's_own_slowing": 0.92, "weight_kept_percent": 93, "on_the_dopant_percent": 5.7, "mostly_in_its_shell": "p", "on_the_replaced_atom_when_undoped_percent": 3.3}, "scattering_potential_for_electrons_eV_ang3": 41.0}}, "run_times": ["PBEsol relaxation of a doped cell in VASP, 6 runs (64 atoms): 126 to 289 s each on 16 vCPUs (AMD EPYC).", "r²SCAN relaxation of a doped cell in VASP, 2 runs (64 atoms): 733 to 6,025 s each on 32 vCPUs (Intel Xeon).", "r²SCAN relaxation of a doped cell in VASP (32 atoms): 462 s on 16 vCPUs (Intel Xeon).", "r²SCAN bands of the doped cell in VASP (32 atoms): 508 s on 32 vCPUs (Intel Xeon).", "r²SCAN stress of the doped cell in VASP (32 atoms): 1,044 s on 16 vCPUs (Intel Xeon).", "r²SCAN stress of the undoped cell in VASP (32 atoms): 718 s on 16 vCPUs (AMD EPYC).", "r²SCAN bands of the undoped cell in VASP (32 atoms): 610 s on 32 vCPUs (Intel Xeon).", "r²SCAN bands of the undoped cell with carriers in a uniform background in VASP (32 atoms): 526 s on 32 vCPUs (AMD EPYC).", "TASK bands of the doped cell in VASP (32 atoms): 403 s on 32 vCPUs (AMD EPYC).", "TASK bands of the undoped cell in VASP (32 atoms): 464 s on 32 vCPUs (AMD EPYC).", "TASK bands of the undoped cell with carriers in a uniform background in VASP (32 atoms): 580 s on 32 vCPUs (Intel Xeon).", "LAK bands of the doped cell in VASP (32 atoms): 463 s on 32 vCPUs (Intel Xeon).", "LAK bands of the undoped cell in VASP (32 atoms): 427 s on 32 vCPUs (AMD EPYC).", "LAK bands of the undoped cell with carriers in a uniform background in VASP (32 atoms): 552 s on 32 vCPUs (Intel Xeon).", "HSE06 bands of the doped cell in VASP (32 atoms): 2,771 s on 32 vCPUs (AMD EPYC).", "HSE06 bands of the undoped cell in VASP (32 atoms): 2,069 s on 32 vCPUs (Intel Xeon).", "HSE06 bands of the undoped cell with carriers in a uniform background in VASP (32 atoms): 2,359 s on 32 vCPUs (Intel Xeon)."]}